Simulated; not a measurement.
{"formula": "Y2Sc4In3C3", "space_group": "C2/c", "property": "Bader charges", "method": {"name": "r²SCAN, with Bader's analysis of the density", "program": "our DFT code", "known_error": "In our tests on over 100 crystals, our DFT code's and VASP's mean charges of an element differed by 0.01 e in the median, and by about 0.3 e at most, in perchlorates, where our DFT code's match a calculation with all the electrons."}, "notes": ["A Bader charge is not an oxidation state: in a salt it's usually smaller, and in an alloy it also counts how the atoms share the space.", "Our own script averages the atoms' charges, and gives any maximum of the density on a bond between two like atoms of a non-metal or metalloid to those atoms.", "Electrons between the atoms, as in an electride, count as an atom's unless the density has a maximum there."], "values": {"mean_charges_e": {"Y": 1.74, "Sc": 1.62, "In": -1.06, "C": -2.26}, "mean_basin_volumes_Å3": {"Y": 16.6, "Sc": 11.2, "In": 33.8, "C": 18.8}}, "structure": {"cell": {"a": 10.327, "b": 5.967, "c": 15.694, "beta": 102.72}, "sites": [["Y", "8f", 0.0491, 0.0819, 0.9025], ["Sc", "8f", 0.1085, 0.4128, 0.0751], ["Sc", "8f", 0.2269, 0.4186, 0.4249], ["In", "4e", 0, 0.4822, 0.25], ["In", "8f", 0.2179, 0.1346, 0.2499], ["C", "4c", 0.25, 0.25, 0], ["C", "8f", 0.085, 0.255, 0.4999]], "relaxed_in": "r²SCAN", "starting_structure": "a calculated one from the Open Quantum Materials Database"}, "ground_state": {"method": "r²SCAN", "program": "our DFT code", "energy_above_hull_meV_per_atom": 41, "magnetic_order": "none"}, "run_times": {"this_property": ["Our DFT code, r²SCAN single point with Bader charges (24 atoms, 200 k-points): 36 s on 16 vCPUs (AMD EPYC)."]}}